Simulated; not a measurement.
{"formula": "YPO4", "space_group": "P2_1/c", "property": "lattice thermal conductivity", "of": {"temperature_K": 600}, "method": {"name": "the phonons' Boltzmann equation with three-phonon, four-phonon and isotope scattering, and wave-like tunnelling between branches, on forces from r²SCAN", "program": "The DFT code, phono3py 4.13 and FourPhonon 1.3, with our own scripts for the force constants", "known_error": "In our test of r²SCAN near 300 K on 44 crystals that are bonded in three dimensions, it lay typically 13% above single crystals' measured values and 50% above polycrystals', and one in ten was off by a factor of 2."}, "notes": ["The crystal is taken as perfectly ordered, and any mixing of its elements on one kind of site, as in a solid solution, would usually lower the conductivity, and greatly if their masses differ widely.", "The conductivity is a mean over directions, for the perfect lattice as it is at 0 K, whether or not that survives to this temperature.", "The force constants were fitted to the forces in 70 randomly displaced supercells, with Born charges found by perturbation theory with r²SCAN.", "The strongest bonds set the cubic forces' share, which says little of a loosely held atom.", "The carriers' medians are weighted by the heat that each mode carries, and that of the free path needn't be the product of the other two. These medians follow whichever modes still carry the heat, so more scattering can raise them.", "Branches are counted from the lowest at each wavevector.", "The phonons' mesh has 245 wavevectors, and a listed mode's share of the heat is that of all its equivalent wavevectors together. The modes nearest Γ also stand for the longer waves that the mesh misses, so their shares, and those of the lowest frequencies, depend on the mesh. The four-phonon rates are sampled at random, so the lifetime and share of a mode that is scattered mostly that way can be far off.", "Tunnelling between branches is in the conductivity, and is left out of the shares of the heat and of the medians.", "The grains' walls are taken to scatter every phonon. The values by axis within one grain have the bulk crystal's tunnelling.", "An element's sites are numbered in the order in which the structure lists them.", "Wavevectors q are in the reciprocal axes of the conventional cell.", "The remaining notes are on the crystal's structure and ground state.", "The gap in r²SCAN is typically 20 to 30% too narrow, by our tests."], "structure": {"cell": {"a": 6.292, "b": 6.777, "c": 7.912, "beta": 126.18}, "sites": [["Y", "4e", 0.1887, 0.1522, 0.2816], ["P", "4e", 0.311, 0.6603, 0.1981], ["O", "4e", 0.1208, 0.6616, 0.6144], ["O", "4e", 0.1807, -0.0014, 0.7475], ["O", "4e", 0.3447, 0.5993, 0.028], ["O", "4e", 0.4054, 0.2085, 0.1178]], "relaxed_in": "r²SCAN", "starting_structure": "a calculated one from the Materials Cloud three-dimensional crystals database, as copied in the data set Massive Atomic Diversity"}, "values": {"conductivity_W_per_m_K": 2.2, "conductivity_by_axis_W_per_m_K": {"a": 2.3, "b": 2.2, "c": 2.2}, "principal_conductivities_W_per_m_K": [2.0, 2.2, 2.3], "isotopically_pure_conductivity_W_per_m_K": 2.2, "conductivity_in_100_nm_grains_W_per_m_K": 2.0, "conductivity_by_axis_within_one_100_nm_grain_W_per_m_K": {"a": 2.1, "b": 2.0, "c": 2.0}, "frequency_below_which_heat_is_carried_in_100_nm_grains_cm-1": {"50%": 85, "90%": 558}, "percent_of_heat_by_the_lowest_three_branches_in_100_nm_grains": 58, "lattice_thermal_diffusivity_mm2_per_s": 0.69, "isochoric_heat_capacity_MJ_per_m3_K": 3.16, "heat_carriers": {"median_free_path_nm": 5.4, "median_speed_km_per_s": 3.2, "median_lifetime_ps": 1.7, "percent_of_heat_capacity_that_carries_half_the_heat": 0.97}, "frequency_below_which_heat_is_carried_cm-1": {"50%": 80, "90%": 495}, "percent_of_heat_by_frequency_cm-1": {"0 to 200": 80, "200 to 400": 9, "400 to 600": 4, "600 to 800": 1, "800 to 1000": 0, "1000 to 1200": 6}, "percent_of_heat_by_branch": {"1": 23, "2": 22, "3": 18, "4": 2, "5": 2, "6": 2, "7 to 72": 32}, "modes_that_carry_the_most_heat": [{"branch": 1, "at": "q = (0, 1/7, 0)", "equivalent_wavevectors": 2, "frequency_cm-1": 24, "speed_km_per_s": 3.4, "lifetime_ps": 22, "percent_of_heat": 2.8}, {"branch": 3, "at": "q = (1/7, 1/7, 0)", "equivalent_wavevectors": 4, "frequency_cm-1": 76, "speed_km_per_s": 5.5, "lifetime_ps": 3.2, "percent_of_heat": 2.5}, {"branch": 3, "at": "q = (1/7, 0, 0)", "equivalent_wavevectors": 2, "frequency_cm-1": 65, "speed_km_per_s": 6.4, "lifetime_ps": 3.9, "percent_of_heat": 2.5}, {"branch": 1, "at": "q = (0, 1/7, 1/5)", "equivalent_wavevectors": 4, "frequency_cm-1": 45, "speed_km_per_s": 3.4, "lifetime_ps": 8.2, "percent_of_heat": 2.4}, {"branch": 2, "at": "q = (1/7, 0, 0)", "equivalent_wavevectors": 2, "frequency_cm-1": 33, "speed_km_per_s": 3.5, "lifetime_ps": 12, "percent_of_heat": 2.3}, {"branch": 3, "at": "q = (1/7, 1/7, −1/5)", "equivalent_wavevectors": 4, "frequency_cm-1": 80, "speed_km_per_s": 6.3, "lifetime_ps": 2.3, "percent_of_heat": 2.3}, {"branch": 3, "at": "q = (1/7, 0, −1/5)", "equivalent_wavevectors": 2, "frequency_cm-1": 64, "speed_km_per_s": 6.6, "lifetime_ps": 3.3, "percent_of_heat": 2.2}, {"branch": 2, "at": "q = (0, 1/7, 0)", "equivalent_wavevectors": 2, "frequency_cm-1": 30, "speed_km_per_s": 4.2, "lifetime_ps": 11, "percent_of_heat": 2.2}], "heat_capacity_weighted_anharmonic_linewidth_percent_of_frequency": 3.6, "cubic_forces_at_classical_thermal_displacements_percent_of_harmonic": 18, "four_phonon_percent_of_heat_carrying_phonons_scattering": 18, "tunnelling_percent_of_conductivity": 29}, "ground_state": {"method": "r²SCAN", "program": "dft", "energy_above_hull_meV_per_atom": 38, "magnetic_order": "none"}, "notes_on_the_results": {"notes": ["The direction of the lowest principal value lies 11° from the normal to a and b.", "The conductivity would be 20% higher without four-phonon scattering, and unchanged in the relaxation-time approximation.", "Our own correction for the longest sound waves, which phono3py's mesh samples poorly, gives 10% of the conductivity.", "Tunnelling isn't calculated again for the mean values without four-phonon scattering, with one isotope of each element and in grains, but is held at 0.64 W/(m K).", "By the fitted force constants, the lowest optical mode at Γ is 104 cm⁻¹, with 53% of its kinetic energy on Y and 43% on O (16% on O4 and 15% on O2); and the lowest mode of the waves that double the cell, at q = (0, 0, 1/2), is 71 cm⁻¹, moving the atoms mostly along a, with 58% of its kinetic energy on Y, 31% on O (12% on O2) and 11% on P.", "A separate calculation of its harmonic spectrum, by frozen waves, found no imaginary mode at its own wavevectors.", "The remaining notes are on the crystal's structure and ground state.", "The crystal lies 38 meV per atom above another structure of this formula, a measured one (COD 1530427) in space group I4_1/amd."]}, "run_times": {"this_property": ["Drawing of randomly displaced supercells: 3 s on 4 vCPUs (Intel Xeon).", "r²SCAN single point, 62 runs: from 11 s (96 atoms, 4 k-points) to 37 s (120 atoms, 4 k-points) on 16 vCPUs (AMD EPYC), summing to 17 min.", "r²SCAN single point, 12 runs: from 19 s (72 atoms, 4 k-points) to 32 s (96 atoms, 2 k-points) on 4 vCPUs (AMD EPYC), summing to 5.3 min.", "r²SCAN DFPT permittivity and Born charges with their ground state (24 atoms, 36 k-points, further k-points of its own for the field's response): 20 s on 16 vCPUs (AMD EPYC).", "phono3py and FourPhonon, phonon Boltzmann transport with three-phonon scattering and randomly sampled four-phonon processes, after a fit of force constants to given forces (24 atoms, 245 three-phonon q-points): 7.5 min on 16 vCPUs (AMD EPYC).", "Together these used 6.9 vCPU-hours."]}}